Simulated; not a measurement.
{"formula": "PaCl3", "space_group": "Cmcm", "property": "effective masses", "method": {"name": "r²SCAN+rVV10 without spin–orbit coupling or phonons, as the bare bands' conductivity masses, averaged over each edge's carriers at 300 K", "program": "The DFT code and BoltzTraP2 26.3.1", "known_error": "We have no test on magnets or on bands as narrow as its holes', whose masses depend strongly on the functional, and whose real carriers often hop as small polarons."}, "notes": ["The layers lie in the ac plane.", "A carrier's mass is the harmonic mean over directions.", "The distance to the next band is the least at one k-point, among the states within 0.1 eV of the edge.", "The moments are held in their order, which a real crystal may have lost at 300 K. Another order, even of nearly the same energy, can halve or double a heavy mass.", "Values are capped at 50 mₑ. A heavier mass is only rough, and the interpolation's noise can make it far too light.", "In reality an actinide's 5f bands are much changed by spin–orbit coupling and by correlation, which are left out, so the figures for any edge that is made of them are only a rough guide.", "The remaining notes are on the crystal's structure and ground state.", "Few compounds of Pa have been made, so a missing competing phase is likelier than usual.", "A partly filled 5f shell has several states in r²SCAN, and a calculation can end in one that is up to 0.1 eV per atom above the lowest, with another gap and another ranking of the magnetic orders.", "r²SCAN puts the filled 5f levels of protactinium too high and the empty ones too low, so the real gap may be much wider than r²SCAN's, as it was by 1.5 to 2 eV in our tests of three dioxides.", "The ground state's two gaps alone don't show whether spin–orbit coupling has inverted the bands.", "r²SCAN+rVV10 can choose the wrong magnetic order, or give one to a crystal that really has none."], "caution": "Some of these results are doubtful; see the notes after them.", "structure": {"cell": {"a": 8.827, "b": 14.171, "c": 3.714}, "sites": [["Pa", "4c", 0, 0.2417, 0.25], ["Cl", "4c", 0, 0.8995, 0.25], ["Cl", "8g", 0.1868, 0.6556, 0.25]], "relaxed_in": "r²SCAN+rVV10", "starting_structure": "a calculated one from the Alexandria database"}, "values": {"electron_mass_mₑ": 1.9, "electron_masses_by_direction_mₑ": {"along c": 0.63, "along a": "over 50", "along b": "over 50"}, "electron_mass_within_layers_mₑ": 1.3, "electron_density_of_states_mass_mₑ": 7.4, "effective_density_of_conduction_states_at_300_K_per_cm3": 5e+20, "distance_to_the_next_conduction_band_of_its_spin_eV": 0.0, "hole_mass_mₑ": 36, "hole_masses_by_direction_mₑ": {"along c": 19, "along a": 32, "along b": "over 50"}, "hole_mass_within_layers_mₑ": 24, "hole_density_of_states_mass_mₑ": 20, "effective_density_of_valence_states_at_300_K_per_cm3": 2.2e+21, "distance_to_the_next_valence_band_of_its_spin_eV": 0.0}, "ground_state": {"method": "r²SCAN+rVV10", "program": "dft", "energy_above_hull_meV_per_atom": 34, "magnetic_order": "antiferromagnetic"}, "notes_on_the_results": {"notes": ["Electrons: 0.63 mₑ along c, 1500 along a and 4500 along b, with a harmonic mean of 1.89. Within the layers the mass runs from 0.63 mₑ along c to 1500 along a, with a harmonic mean of 1.26, or 1.24 with the heavier counted as 50. Their density-of-states mass, with all bands and valleys, is 7.35 mₑ. Two bands of one spin meet at the edge, to within 5 meV.", "Holes: 19.4 mₑ along c, 32.3 along a and 1900 along b, with a harmonic mean of 36.2. Within the layers the mass runs from 19.4 mₑ along c to 32.3 along a, with a harmonic mean of 24.3. Their density-of-states mass, with all bands and valleys, is 20.0 mₑ. At the edge's own wavevector, the next band of its spin lies 0.01 eV lower. Among the states within 0.1 eV of the edge, that vertical distance falls to zero.", "The gap of these bands, 0.55 eV, is well under HSE06's, 1.38, so their edges may be other states than the real ones, or have other shapes.", "The magnetic cell is twice as large as the crystal's primitive cell. That folds the bands, so the next band can be the same one, brought from another wavevector.", "The remaining notes are on the crystal's structure and ground state.", "The crystal lies 34 meV per atom above another structure of this formula, one built by analogy with a form of CeCl₃, in space group P6_3/m.", "The ground state's moments on protactinium are the spins alone, without the orbital moments that spin–orbit coupling brings. The real moments on protactinium, and their order, may be quite different, or they may vanish."]}, "run_times": {"this_property": ["r²SCAN+rVV10 single point with band energies, 6 runs (16 atoms, 84 k-points, spin-polarised): from 14 s (bands at 2 k-points) to 68 s (bands at 320 k-points) on 16 vCPUs (AMD EPYC), summing to 3.8 min.", "BoltzTraP2, band interpolation and Boltzmann transport (16 atoms, 24 bands, 326 irreducible k-points): 6 s on 4 vCPUs (Intel Xeon).", "Together these used 61 vCPU-minutes."]}}